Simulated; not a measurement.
{"formula": "SrZnSb2", "space_group": "P4/nmm", "property": "Mössbauer parameters", "of": {"nucleus": "121Sb"}, "method": {"name": "r²SCAN+rVV10", "program": "dft", "known_error": "In our tests its isomer shifts missed 16 measured ones by 0.5 mm/s on average, and its quadrupole couplings missed 83 measured ones of various elements, three of them Sb's, by 10% in the median."}, "notes": ["The parameters are for atoms at rest. Velocities are for the γ ray of 37.13 keV. The coupling is eQVzz, for the ground level's tabulated quadrupole moment Q of −543 mb (Stone, IAEA, INDC(NDS)-0833, 2021). A site's number counts its element's sites in the structure's order.", "The isomer shift is against InSb, from the density at the nucleus by a straight line that is fitted to the measured shifts of 16 sites. In our tests that line put InSb itself at +0.47 mm/s, and not at zero. How well it ranks similar crystals hasn't been tested.", "Spin–orbit coupling is left out, which can move the gradients at and beside Sb. In our tests it moved some heavy elements' by next to nothing, and Bi's in Bi₂Se₃ by over half.", "The remaining notes are on the crystal's structure and ground state.", "A measured crystal that otherwise matches it is reported with a distortion to a lower symmetry, which the calculated one lacks."], "caution": "Some of these results are doubtful; see the notes after them.", "structure": {"origin_choice": 2, "cell": {"a": 4.38, "c": 11.442}, "sites": [["Sr", "2c", 0.25, 0.25, 0.2688], ["Zn", "2a", 0.75, 0.25, 0], ["Sb", "2b", 0.75, 0.25, 0.5], ["Sb", "2c", 0.25, 0.25, 0.8553]], "relaxed_in": "r²SCAN+rVV10", "starting_structure": "a calculated one from the Alexandria database"}, "values": {"sites": {"Sb1": {"isomer_shift_mm_per_s": -1.24, "quadrupole_coupling_mm_per_s": 20.27, "Vzz_1e21_V_per_m2": -46.2, "asymmetry": 0, "Vzz_axis": "along c"}, "Sb2": {"isomer_shift_mm_per_s": 0.77, "quadrupole_coupling_mm_per_s": -0.04, "Vzz_1e21_V_per_m2": 0.088, "asymmetry": 0, "Vzz_axis": "along c"}}, "mean_isomer_shift_mm_per_s": -0.23}, "ground_state": {"method": "r²SCAN+rVV10", "program": "dft", "energy_above_hull_meV_per_atom": 0, "magnetic_order": "none"}, "notes_on_the_results": {"notes": ["At Sb2, a coarser mesh of k-points changes the quadrupole coupling by 0.01 mm/s.", "By Löwdin's projections, Sb1's valence shell holds 1.63 s and 3.42 p electrons, of which the p orbital along the axis of Vzz holds 1.48 electrons, and the two across it 0.97 each on average; Sb2's valence shell holds 1.62 s and 4.29 p electrons, of which the p orbital along the axis of Vzz holds 1.45 electrons, and the two across it 1.42 each on average. These counts move charge from anions to cations, so they compare only between sites with like neighbours, and to about 0.03 electron. In our tests such counts followed large changes of a gradient, but not always those of about 10%. In a few test crystals an s electron was worth about −19 mm/s of shift, and a p electron +1."]}, "run_times": {"this_property": ["r²SCAN+rVV10 single point with electric field gradients, 2 runs (8 atoms): 9 s (864 k-points) and 11 s (1,690 k-points) on 16 vCPUs (AMD EPYC).", "r²SCAN+rVV10 single point (8 atoms, 384 k-points): 21 s on 4 vCPUs (AMD EPYC).", "Together these used 6.7 vCPU-minutes."]}}